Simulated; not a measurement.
{"material": "amorphous In₆₃Zn₃₇ oxide", "family": "amorphous oxide semiconductors", "design": {"base": "In", "second": "Zn", "second_percent": 37, "third": null, "third_percent": 0, "fourth": null, "fourth_percent": 0}, "nominal_atomic_percent": {"In": 27.21, "O": 56.8, "Zn": 15.98}, "method": "One cell of this glass, which learned potentials quenched from the melt and DFT then relaxed. One cell's values scatter about the glass's. Springs kept the hot anions from pairing. So fast a quench leaves more disorder than a real glass has, and the composition may really crystallise or unmix. VASP then calculated the cells in r²SCAN+rVV10 at one k-point, without spin. A cell counts as relaxed if no force is over 0.15 eV/Å. A learned potential proposes how the ions follow a strain or a field, and directions in which it slides are pinned. That can leave one cell's modulus a fifth too high. The moduli are Voigt's averages, an upper bound. Neighbours are counted within 1.32 times the cation's usual distance to its three nearest anions, and their means are over the cations. The mean bond length averages each kind of bond's median. The formation energy is from the elements' crystals and molecules, whose runs had their own cutoff and k-meshes, with no correction. The electrons' responses are plain r²SCAN's. The spectrum is of independent electrons on a finer mesh, with the empty bands raised by HSE06's shift. Tauc's line is fitted where α is 30,000 to 200,000 per cm, and no gap is given where it ends well below the cells' lowest transitions. The index is at 633 nm, from ε∞ in a finite field, with that spectrum's dispersion.", "check_against_measurements": {"summary": "Against measurements on dense films and bulk glasses of oxides and oxynitrides, this method's mean error, and its root-mean-square error in a change, were: density 1% low and 5% (45 cases); Young's modulus 18% low and 21% (29 cases); index 1% high and 3% (34 cases); dielectric constant κ 3% low and 37% (76 cases); Tauc gap 13% low and 23% (31 cases, and 1 with no value). Over amorphous materials of all sorts, they were 1% high and 2% for 50 bond lengths, and 1% high and 13% for 53 coordination numbers. No formation energy or thermal conductivity was compared.", "properties": {"density": {"bar": "met", "least_change_taken_as_resolved": "12%"}, "Young's modulus": {"bar": "missed, with an error in a change of 21% (23% among films), against a bar of 11% and 64% for predicting no change", "least_change_taken_as_resolved": "26%"}, "refractive index": {"bar": "missed, with an error in a change of 4.1% among films, against a bar of 3.5% and 19% for predicting no change", "least_change_taken_as_resolved": "7%"}, "dielectric constant κ": {"bar": "missed, with an error in a change of 37% (45% among films), against a bar of 15% and 90% for predicting no change", "least_change_taken_as_resolved": "57%"}, "mean bond length": {"bar": "missed, with an error in a change of 2.7% among films, against a bar of 2% and 22% for predicting no change", "least_change_taken_as_resolved": "4%"}, "mean coordination number": {"bar": "missed, with an error in a change of 13% (15% among films), against a bar of 10% and 69% for predicting no change", "least_change_taken_as_resolved": "17%"}}}, "atoms_in_the_cell": {"In": 28, "O": 58, "Zn": 16}, "density_g_per_cm3": 6.601, "youngs_modulus_gpa": 105.99, "mean_coordination": 5.091, "mean_bond_length_angstrom": 2.107, "formation_energy_ev_per_atom": -1.71, "bulk_modulus_gpa": 108.83, "shear_modulus_gpa": 39.617, "failures": [], "structure_from_the_learned_potential": {"cubic_cell_side_angstrom": 10.943, "positions_angstrom": {"In": [[2.433, 2.966, 0.738], [7.101, 9.159, 2.461], [1.519, 0.841, 3.615], [3.879, 8.972, 7.433], [10.105, 4.696, 5.247], [9.656, 9.621, 4.682], [4.506, 3.222, 3.332], [0.354, 9.156, 1.949], [8.052, 1.626, 4.71], [2.592, 1.013, 7.035], [7.768, 3.958, 2.078], [4.596, 6.006, 1.662], [4.952, 0.41, 4.895], [8.92, 0.436, 1.829], [10.395, 5.215, 0.146], [1.161, 6.75, 6.783], [2.507, 10.391, 10.058], [5.452, 3.35, 10.522], [1.626, 5.933, 2.953], [3.841, 6.09, 9.543], [5.99, 9.234, 10.37], [7.905, 9.981, 7.539], [6.265, 6.396, 7.474], [10.613, 1.719, 6.689], [0.034, 1.629, 9.914], [9.184, 7.116, 8.395], [8.006, 3.654, 7.866], [3.819, 8.857, 2.094]], "O": [[6.214, 10.087, 6.163], [4.581, 5.27, 7.798], [0.251, 8.683, 5.894], [9.012, 2.993, 6.03], [4.553, 1.839, 6.657], [8.233, 8.109, 3.984], [0.143, 4.794, 2.034], [4.193, 10.049, 0.357], [1.99, 8.823, 8.521], [3.361, 1.644, 4.045], [3.843, 10.87, 8.493], [5.583, 5.45, 10.833], [7.358, 2.84, 0.386], [6.812, 10.825, 9.072], [0.922, 9.336, 0.019], [3.084, 4.485, 2.163], [9.344, 2.221, 8.611], [0.102, 7.392, 2.942], [7.812, 5.527, 8.852], [8.626, 5.157, 3.852], [3.461, 7.027, 3.181], [0.373, 2.986, 4.65], [5.735, 7.894, 1.427], [10.202, 5.837, 7.026], [7.721, 8.103, 10.053], [1.159, 5.535, 5.003], [1.037, 0.485, 5.612], [5.97, 4.766, 2.871], [5.059, 7.892, 8.788], [7.997, 10.752, 3.652], [0.713, 0.535, 8.193], [6.392, 2.591, 8.808], [9.476, 0.5, 10.792], [6.917, 10.69, 0.938], [3.399, 10.253, 5.851], [1.855, 6.004, 8.646], [7.731, 7.892, 7.035], [6.76, 4.499, 6.379], [10.464, 6.983, 10.096], [2.063, 1.414, 10.32], [3.848, 4.379, 5.055], [3.02, 7.058, 0.331], [10.608, 10.749, 3.163], [9.662, 9.239, 8.525], [8.548, 5.693, 1.117], [9.16, 9.115, 1.475], [0.544, 3.674, 10.282], [5.185, 10.154, 3.112], [6.137, 2.058, 4.169], [9.059, 0.181, 6.13], [4.539, 2.295, 1.265], [1.05, 1.893, 1.883], [2.143, 9.676, 3.087], [5.778, 6.846, 5.325], [3.425, 3.943, 10.045], [2.914, 7.616, 6.047], [8.936, 2.363, 2.833], [1.593, 2.968, 7.175]], "Zn": [[2.006, 9.154, 5.007], [9.412, 9.233, 10.495], [1.846, 4.03, 8.773], [6.833, 5.355, 4.626], [6.796, 8.45, 5.31], [7.863, 1.415, 9.979], [1.41, 7.572, 10.038], [9.232, 6.744, 2.783], [4.919, 3.731, 6.654], [3.941, 6.334, 5.036], [7.299, 6.351, 10.699], [2.058, 3.712, 5.385], [5.246, 0.543, 1.528], [10.783, 3.063, 2.775], [0.397, 9.656, 7.641], [5.453, 0.985, 8.154]]}}, "structure_relaxed_by_dft": {"cubic_cell_side_angstrom": 10.929, "positions_angstrom": {"In": [[2.434, 2.963, 0.736], [7.097, 9.139, 2.455], [1.496, 0.856, 3.62], [3.899, 8.958, 7.401], [10.095, 4.685, 5.238], [9.648, 9.597, 4.684], [4.501, 3.218, 3.326], [0.356, 9.15, 1.945], [8.04, 1.621, 4.705], [2.585, 1.002, 7.025], [7.757, 3.957, 2.083], [4.592, 5.997, 1.666], [4.936, 0.401, 4.883], [8.907, 0.438, 1.832], [10.358, 5.197, 0.125], [1.158, 6.745, 6.776], [2.503, 10.373, 10.031], [5.452, 3.354, 10.499], [1.625, 5.932, 2.95], [3.827, 6.089, 9.53], [5.987, 9.234, 10.354], [7.902, 9.957, 7.542], [6.256, 6.387, 7.47], [10.588, 1.71, 6.695], [0.04, 1.613, 9.912], [9.172, 7.104, 8.386], [8.001, 3.649, 7.855], [3.81, 8.844, 2.08]], "O": [[6.182, 10.077, 6.185], [4.563, 5.268, 7.784], [0.257, 8.654, 5.881], [9.0, 2.99, 6.02], [4.531, 1.829, 6.643], [8.217, 8.089, 3.986], [0.141, 4.812, 2.015], [4.186, 10.036, 0.353], [2.003, 8.803, 8.502], [3.357, 1.629, 4.016], [3.848, 10.844, 8.478], [5.566, 5.45, 10.813], [7.357, 2.845, 0.384], [6.81, 10.814, 9.063], [0.898, 9.347, 0.006], [3.076, 4.483, 2.162], [9.339, 2.215, 8.6], [0.116, 7.399, 2.965], [7.81, 5.511, 8.854], [8.616, 5.147, 3.843], [3.46, 7.027, 3.182], [0.378, 2.972, 4.626], [5.738, 7.872, 1.421], [10.184, 5.831, 7.016], [7.711, 8.101, 10.024], [1.158, 5.525, 4.999], [1.017, 0.478, 5.613], [5.96, 4.767, 2.868], [5.059, 7.883, 8.778], [7.979, 10.735, 3.653], [0.726, 0.528, 8.194], [6.381, 2.592, 8.786], [9.471, 0.493, 10.785], [6.909, 10.677, 0.933], [3.383, 10.236, 5.83], [1.843, 5.993, 8.636], [7.724, 7.878, 7.022], [6.75, 4.496, 6.378], [10.442, 6.983, 10.092], [2.074, 1.41, 10.311], [3.846, 4.364, 5.041], [3.007, 7.061, 0.342], [10.586, 10.737, 3.164], [9.663, 9.221, 8.509], [8.534, 5.686, 1.115], [9.149, 9.081, 1.484], [0.531, 3.661, 10.269], [5.181, 10.127, 3.107], [6.121, 2.06, 4.175], [9.043, 0.171, 6.136], [4.544, 2.303, 1.26], [1.044, 1.894, 1.873], [2.14, 9.675, 3.069], [5.764, 6.842, 5.333], [3.421, 3.943, 10.035], [2.916, 7.597, 6.042], [8.921, 2.36, 2.831], [1.581, 2.961, 7.162]], "Zn": [[2.017, 9.111, 4.972], [9.422, 9.207, 10.483], [1.838, 4.018, 8.758], [6.828, 5.359, 4.623], [6.775, 8.45, 5.305], [7.852, 1.409, 9.977], [1.399, 7.571, 10.027], [9.225, 6.747, 2.769], [4.905, 3.716, 6.654], [3.935, 6.316, 5.029], [7.279, 6.362, 10.701], [2.057, 3.702, 5.37], [5.232, 0.545, 1.527], [10.758, 3.078, 2.747], [0.409, 9.643, 7.619], [5.452, 0.979, 8.134]]}}, "run_times": ["melt and quench on the learned potential PET-MAD-S 1.6 (with VASP's single points, to correct its pressure), 5 runs (97 to 102 atoms): 2,543 to 3,936 s each on 16 vCPUs (AMD EPYC, Intel Xeon).", "r²SCAN+rVV10 relaxation in VASP, 6 runs (97 to 102 atoms): 654 to 4,864 s each on 16 vCPUs (AMD EPYC, Intel Xeon).", "r²SCAN response to a field in VASP, 4 runs (97 to 102 atoms): 2,581 to 3,951 s each on 16 vCPUs (AMD EPYC).", "r²SCAN+rVV10 force constants in VASP, 4 runs (97 to 102 atoms): 1,388 to 2,487 s each on 16 vCPUs (AMD EPYC).", "r²SCAN+rVV10 elastic constants in VASP, 6 runs (97 to 102 atoms): 2,499 to 3,416 s each on 16 vCPUs (AMD EPYC, Intel Xeon).", "HSE06 levels in VASP, 4 runs (97 to 102 atoms): 270 to 510 s each on 16 vCPUs (AMD EPYC).", "r²SCAN optical spectrum in VASP, 4 runs (97 to 102 atoms): 1,552 to 2,222 s each on 16 vCPUs (AMD EPYC, Intel Xeon).", "melt and quench on the learned potential PET-MAD-S 1.6 (97 atoms): 5,410 s on 16 vCPUs (Intel Xeon)."]}